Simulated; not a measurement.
{"formula": "Na2TlGaSe4", "space_group": "I-42m", "property": "orbital make-up of the electronic states", "method": {"name": "r²SCAN+rVV10, with Löwdin's projections of the states", "program": "our DFT code", "known_error": "In our tests on 61 crystals, our DFT code and VASP agreed within 0.05 eV on a centre and 1 point on a share nine times in ten, but another choice of orbitals often changes a share by 10 to 60% of itself, and typically moves a centre by 0.1 eV, or by 0.3 for an early metal's d and 0.7 for a metal's p."}, "notes": ["Our DFT code projects the states on free atoms' orbitals, made orthogonal by Löwdin's method, and our own script averages over energy, so counts and shares are approximate.", "A shell's centre is the mean energy of the middle 80% of its filled states, over all its element's atoms, and its marks are the means around their 10% and 90% points. Its count includes its share of the bonds, so a formally empty shell has one too.", "Energies are from the valence-band top, and states are counted down to −17 eV. A shell may have gaps between its marks, so its centre is a mean and needn't be a level. Weight in a distant band can pull a mark far out, and the centre too.", "The shares of the highest filled and the lowest empty state are means over any states that are degenerate with them. Those within 0.3 eV can differ, since a flatter band nearby can outweigh that state.", "The rest of the states lies in shells that aren't named, such as most elements' outer s, or in no orbital, as between the atoms. Most metals' empty p shells aren't projected on, so their neighbours' counts and shares take in part of that weight.", "These states are calculated without spin–orbit coupling, which would split Se 4p and Tl 6p.", "The remaining notes are on the crystal's structure and ground state.", "The gap in r²SCAN+rVV10 is typically 20 to 30% too narrow, by our tests."], "structure": {"cell": {"a": 7.591, "c": 6.701}, "sites": [["Na", "4c", 0, 0.5, 0], ["Tl", "2a", 0, 0, 0], ["Ga", "2b", 0, 0, 0.5], ["Se", "8i", 0.1795, 0.1795, 0.2786]], "relaxed_in": "r²SCAN+rVV10", "starting_structure": "a calculated one from the Alexandria database"}, "values": {"filled_shells": {"Tl 6s": {"electrons_per_atom": 1.2, "centre_eV": -6.1, "lower_mark_eV": -10.7, "upper_mark_eV": -4.0}, "Tl 6p": {"electrons_per_atom": 1.5, "centre_eV": null, "lower_mark_eV": null, "upper_mark_eV": -1.1}, "Ga 4s": {"electrons_per_atom": 1.0, "centre_eV": -6.64, "lower_mark_eV": -13.1, "upper_mark_eV": -4.3}, "Ga 4p": {"electrons_per_atom": 1.7, "centre_eV": null, "lower_mark_eV": null, "upper_mark_eV": -1.4}, "Se 4p": {"electrons_per_atom": 4.7, "centre_eV": -1.8, "lower_mark_eV": -4.6, "upper_mark_eV": -0.5}}, "shares_within_0.3_eV_of_the_valence_band_top_percent": {"Se 4p": 97, "Ga 4p": 1, "the rest": 2}, "shares_within_0.3_eV_of_the_conduction_band_bottom_percent": {"Se 4p": 51, "Tl 6s": 34, "Ga 4s": 3, "Ga 4p": 3, "Tl 6p": 2, "the rest": 7}, "shares_of_the_highest_filled_state_percent": {"Se 4p": 97, "the rest": 2}, "shares_of_the_lowest_empty_state_percent": {"Se 4p": 42, "Tl 6s": 34, "Ga 4s": 14, "the rest": 9}}, "ground_state": {"method": "r²SCAN+rVV10", "program": "our DFT code", "energy_above_hull_meV_per_atom": 19, "magnetic_order": "none"}, "notes_on_the_results": {"notes": ["Part of Tl 6p lies far down, among the s bands, which pull its lower mark down to −12.7 eV, and can pull its centre too, which comes out at −5.03 eV, so neither is given as a value.", "Part of Ga 4p lies far down, among the s bands, which pull its lower mark down to −12.6 eV, and can pull its centre too, which comes out at −5.53 eV, so neither is given as a value."]}, "run_times": {"this_property": ["Our DFT code, r²SCAN+rVV10 single point with density of states (8 atoms, 5×5×5 k-mesh, 11×11×11 k-mesh for the density of states): 21 s on 16 vCPUs (Intel Xeon)."]}}